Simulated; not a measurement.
{"formula": "La2CoCuZn", "space_group": "P2_1/m", "property": "optical response and colour of a metal", "method": {"name": "r²SCAN", "program": "dft", "known_error": "In our tests on 21 metals, its reflectance near 633 nm missed the measured one by 4 percentage points in the median, but by 19 to 28 in copper, TiN and AuAl₂, and in an earlier test by 38 in VN."}, "notes": ["The spectrum is that of independent particles, without local fields or spin–orbit coupling. The free electrons' damping isn't calculated, but taken as 0.1 eV. The transitions between bands are smeared by 0.1 eV, and their lifetimes, which would smooth peaks and dips, are left out.", "A reflectance is a flat surface's at normal incidence, and the colour is that of its mirror reflection in daylight. They and ε are means over polarisations. The film is free-standing and has that mean ε, and the sunlight is AM1.5G. The sphere is far smaller than the wavelength, and a value for a range is a mean over photon energy.", "r²SCAN puts the filled d bands of Cu too high, so any transitions from them begin too low, in a true metal by some tenths of an eV. r²SCAN misplaces the f levels of La, so the transitions from or to them are unreliable.", "The lowest plasmon is taken as the first energy at which ε₁ rises through zero with an ε₂ under 2, or under 5 if that zero is sharp. The strongest peak of energy loss can lie far higher. Over 8 eV ε₁ often grazes zero, so the plasmon can be many eV wide, and another zero could have counted. Its energy hasn't been tested against measurement.", "The remaining notes are on the crystal's structure and ground state.", "r²SCAN puts the magnetic metals Cr, Fe and Co too low in energy beside many of their compounds, so one that has been made can seem unstable, most of all where that element is among its competing phases."], "caution": "The crystal's structure or ground state is in some doubt; see the notes after the results.", "values": {"unscreened_plasma_energy_of_free_electrons_eV": 2.84, "least_unscreened_plasma_energy_over_polarisations_eV": 2.24, "polarisation_of_plasmon_and_onset": "in the direction in which the crystal conducts best", "lowest_plasmon_eV": 11.92, "interband_onset_eV": null, "reflectance_percent": {"450 nm": 57, "550 nm": 62, "633 nm": 61, "650 nm": 61}, "permittivity_at_633_nm": {"ε1": -5.1, "ε2": 23}, "interband_ε2": {"0.5 eV": 102, "0.75 eV": 58, "1 eV": 43, "1.25 eV": 35, "1.5 eV": 29, "2 eV": 23, "3 eV": 12, "5 eV": 5.2}, "plasmonic_quality_−ε1/ε2_at_633_nm": 0.22, "colour_CIELAB": {"L*": 83, "a*": -2, "b*": 4, "C*": 5}, "sunlight_absorbed_by_an_opaque_piece_percent": 37, "daylight_through_a_10_nm_film_percent": 21, "width_of_hyperbolic_range_eV": 0.0, "absorption_of_a_small_sphere_in_water_um2_per_um3": {"400 to 700 nm": 16, "700 to 1350 nm": 4.5}, "mean_interband_ε2_from_800_to_2500_nm": 48}, "structure": {"cell": {"a": 7.38, "b": 4.09, "c": 7.649, "beta": 110.37}, "sites": [["La", "2e", 0.0393, 0.25, 0.2208], ["La", "2e", 0.645, 0.25, 0.3741], ["Co", "2e", 0.1057, 0.25, 0.6206], ["Cu", "2e", 0.6582, 0.25, 0.8533], ["Zn", "2e", 0.3411, 0.25, 0.9457]], "relaxed_in": "r²SCAN", "starting_structure": "a calculated one from the Alexandria database"}, "ground_state": {"method": "r²SCAN", "program": "dft", "energy_above_hull_meV_per_atom": 92, "magnetic_order": "none"}, "notes_on_the_results": {"notes": ["The free electrons' plasma energy is 2.84 eV (3.3 along b, 2.9 at 11° from a and 2.2 at 32° from c). The plasmon is given for light polarised in the direction in which the crystal conducts best. With the transitions between bands, the lowest plasmon lies at 11.92 eV, where that polarisation's ε₁ rises through zero and ε₂, with the free electrons' part, is 0.65.", "For light polarised in the direction in which the crystal conducts best, the ε₂ of the transitions between bands is already over 1 at 0.3 eV, the lowest energy that is looked at, so no onset is given. A clear window, in which it stays under 1 just above the plasmon, is looked for only where the plasmon lies under 5 eV.", "At 633 nm, depending on the polarisation, the reflectance runs from 58 to 66%, a contrast of 8 points.", "The absorption of a small sphere of it in water has no strong, clear peak between 0.5 and 5 eV, but rises to 103 μm² per μm³ by 5 eV. The sphere's plasmon needs ε₁ near −3.5 and a small ε₂.", "From 1.19 eV to 1.53 eV, ε₁ is negative for one polarisation and positive for another, and that is the widest of several such stretches. But to count as hyperbolic it has to be larger in size than ε₂ in both, and no such range is 0.05 eV wide. Within that stretch it comes nearest at 1.28 eV, where ε is −13 + 41i along b and 0.93 + 33i at 33° from c.", "The remaining notes are on the crystal's structure and ground state.", "Started from a learned potential's guess instead, DFT relaxes the crystal into another form, with space group P2_1/m and 22.70 Å³ per atom, which is 36 meV per atom lower, and which the energy above the hull doesn't count."]}, "run_times": {"this_property": ["r²SCAN single point with independent-particle optics (10 atoms, 294 k-points, 147-point k-mesh for the optics, 192 bands, k·p interpolation between the k-points): 62 s on 16 vCPUs (AMD EPYC)."]}}